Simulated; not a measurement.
{"formula": "SrBi2Ta2O9", "space_group": "I4/mmm", "property": "core-level shift in X-ray photoemission", "of": {"line": "O 1s", "reference": "IrO₂, in space group 136"}, "method": {"name": "r²SCAN without spin–orbit coupling, with a core electron taken out of one atom in a supercell of 126 atoms, and the valence electrons relaxed (ΔSCF). Our own script subtracts the reference crystal's result", "program": "VASP 6.6.1, with our DFT code and pydefect 0.10.1 for a charged supercell's images", "known_error": "In our tests on 16 lines of oxides with a gap, 11 shifts were 0.4 to 1.5 eV above the measured ones, by 1.1 on average, and the others, which were Ti's and those of the narrow-gap Bi₂O₂Se, were up to 0.8 below them."}, "notes": ["The hole leaves the supercell charged. The screening part includes a correction of +0.32 eV for its periodic images, with the electrons' permittivity of 5.2 to 5.6 that our DFT code gives in r²SCAN.", "Counted from the valence band's top, as the known error's measurements of such crystals are too, a shift tells as much of that top as of the atom's charge. Counted from the Fermi level, as most spectra are, the line would lie higher by up to that top's real distance from the conduction band. The top is r²SCAN's, whose error differs between kinds of state, so a small shift between two crystals with unlike tops may be the functional's.", "The sites of O are numbered as the structure lists them, and a value without a site is the mean over its atoms.", "A positive shift is a higher binding energy than the reference's. The initial-state part is from the level's depth in the ground state, and the screening part is positive where the hole is screened less well than in the reference. Satellites, vibrations and surfaces are left out.", "The level's depth is from the crystal's own cell, and the screening part from two runs of the supercell with the same settings, with the hole and without. There the hole's atom is a species of its own, and the others may have softer PAW files.", "The reference was calculated at its measured structure.", "The remaining notes are on the crystal's structure and ground state.", "A real form can lie above another if it is made at high pressure or temperature. DFT can also misrank two forms, as r²SCAN puts rutile above anatase, and hcp Co above bcc.", "With spin–orbit coupling a gap in r²SCAN is usually too narrow, so it needn't be nearer the real one than the gap without."], "structure": {"cell": {"a": 3.905, "c": 24.673}, "sites": [["Sr", "2a", 0, 0, 0], ["Bi", "4e", 0, 0, 0.2005], ["Ta", "4e", 0, 0, 0.4138], ["O", "2b", 0, 0, 0.5], ["O", "4d", 0, 0.5, 0.25], ["O", "4e", 0, 0, 0.3377], ["O", "8g", 0, 0.5, 0.0774]], "relaxed_in": "r²SCAN", "starting_structure": "a calculated one from the Materials Project"}, "values": {"binding_energy_from_the_valence_band_top_eV": 528.07, "binding_energy_shift_eV": -1.93, "initial_state_part_eV": -3.1, "screening_part_eV": 1.17, "binding_energy_from_the_valence_band_top_by_site_eV": {"O1": 527.28, "O2": 528.54, "O3": 527.61, "O4": 528.27}, "binding_energy_shift_by_site_eV": {"O1": -2.72, "O2": -1.46, "O3": -2.39, "O4": -1.73}, "initial_state_part_by_site_eV": {"O1": -4.09, "O2": -2.19, "O3": -3.36, "O4": -3.17}, "screening_part_by_site_eV": {"O1": 1.37, "O2": 0.73, "O3": 0.96, "O4": 1.44}, "counted_from": "the valence band's top", "reference_counted_from": "the Fermi level"}, "ground_state": {"method": "r²SCAN", "program": "our DFT code", "energy_above_hull_meV_per_atom": 21, "magnetic_order": "none"}, "notes_on_the_results": {"notes": ["The remaining notes are on the crystal's structure and ground state.", "The crystal lies 21 meV per atom above another structure of this formula, a measured one (COD 1525918) in space group Cmc2_1.", "Without spin–orbit coupling, a wide gap in r²SCAN of an oxide of Bi is typically within about 10% of the measured edge of absorption."]}, "run_times": {"this_property": ["Our DFT code, r²SCAN DFPT permittivity and Born charges with their ground state (14 atoms, 128 k-points, further k-points of its own for the field's response): 11 s on 16 vCPUs (AMD EPYC).", "pydefect, image-charge correction: 2 s on 4 vCPUs (AMD EPYC).", "Its runs, timed or not, include those on its reference."]}}